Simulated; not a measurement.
{"formula": "CdSc2Se4", "space_group": "Fd-3m", "property": "point defect", "of": {"defect": "Mg on Sc's site"}, "method": {"name": "HSE06 supercell at one k-point, with the atoms held where r²SCAN+rVV10 left them after a search in PBEsol, and corrected for its size", "program": "VASP 6.6.1, with our DFT code for the band gap and the permittivities, and pydefect 0.10.1 for the correction"}, "notes": ["Charges from +1 to −1 were calculated, in a supercell of 56 atoms whose images lie 11.2 Å apart. There, at one mean-value k-point, away from Γ, VASP relaxed eight defect structures with PBEsol, and then, with r²SCAN+rVV10, the best at each charge that the defect held. A relaxation stops, often at its first step in the second functional, once it is predicted to gain under 4 meV more in the first or 8 meV in the second, and that gain is counted. One that runs out of steps may have up to 50 meV left. The size correction (after Kumagai and Oba) uses a static permittivity of 15.5.", "Only the nearest neighbours are listed, so longer bonds may be left out.", "A shallow level's depth isn't the hybrid's own, since the model takes its mass and permittivity from the study in r²SCAN."], "caution": "Some of these results are doubtful; see the notes after them.", "structure": {"origin_choice": 2, "cell": {"a": 11.229}, "sites": [["Cd", "8a", 0.125, 0.125, 0.125], ["Sc", "16d", 0.5, 0.5, 0.5], ["Se", "32e", 0.2596, 0.2596, 0.2596]], "relaxed_in": "r²SCAN+rVV10", "starting_structure": "a calculated one from the Materials Project"}, "values": {"host_band_gap_eV": 1.36, "stable_charges": [0, -1], "transition_levels": [{"charges": "0/-1", "above_valence_band_eV": 0.04, "below_conduction_band_eV": 1.31, "kind": "shallow acceptor"}]}, "ground_state": {"method": "r²SCAN+rVV10", "program": "our DFT code", "energy_above_hull_meV_per_atom": 0, "magnetic_order": "none"}, "notes_on_the_results": {"notes": ["VASP then ran HSE06 on two of the defect's structures and on the perfect cell, with the atoms held. Those are the states that were stable in r²SCAN or might become so, and the hybrid hasn't tested any other charge. The valence-band top is the perfect cell's highest level, moved by r²SCAN's step from its k-point to the true top, and the gap of 1.4 eV is HSE06's by our DFT code.", "As the Fermi level rises through the gap, the defect's charge goes from 0 to −1. (0/−1) is shallow: no deeper state of its hole was found, and a hydrogen-like model with a calculated band mass of 0.78 free-electron masses binds it by roughly 0.044 eV. No positive state was found to be stable in the gap.", "Counting from the valence-band top, the study from r²SCAN+rVV10's energies, in the same gap, has (0/−1) shallow, about 0.044 eV from the valence-band top by a hydrogen-like model.", "At a charge of −1, it has 6 Se at 2.70 to 2.73 Å, where Sc had 6 Se at 2.70 Å.", "In HSE06 some of the charge is in a band at a charge of 0, so that state is left out.", "These further numbers aren't settled. A state at a charge of 0 isn't counted, since some of the charge is in a band. If it is counted, then by HSE06's own states, at 0 and −1, (0/−1) lies 0.08 eV above the valence-band top. The energy of so spread a hole depends on the cell. At its one k-point, the perfect crystal's highest filled level lies 0.14 eV below the valence-band top, and the hole gains up to 0.09 eV by exchange with itself.", "The remaining notes are on the crystal's structure and ground state.", "At its size, the gap in r²SCAN+rVV10 is typically 20 to 40% too narrow, by our tests, and can be under half the real one."], "on_the_method": {"known_error": "Only two deep acceptors' levels were checked, which were 0.06 and 0.13 eV deeper than measured."}}, "run_times": {"this_property": ["Our DFT code, r²SCAN single point, 2 runs (14 atoms): 6 s (3×3×3 k-mesh) and 10 s (5×5×5 k-mesh) on 4 vCPUs (AMD EPYC).", "Our DFT code, r²SCAN single point with band energies, 2 runs (14 atoms, 4×4×4 k-mesh): 10 s (bands at 2 k-points) and 20 s (bands at 32 k-points) on 4 vCPUs (AMD EPYC).", "Our DFT code, HSE06 single point (14 atoms, 4×4×4 k-mesh): 33 s on 16 vCPUs (AMD EPYC 9R45).", "Our DFT code, r²SCAN single point with band energies (14 atoms, 4×4×4 k-mesh, bands at 4 k-points): 5 s on 4 vCPUs (AMD EPYC 9R45).", "Our DFT code, r²SCAN DFPT Γ-point phonons, permittivity and Born charges with their ground state (14 atoms, 4×4×4 k-mesh, 6×6×6 k-mesh for the density and further k-points of its own for the field's response): 2.4 min on 4 vCPUs (Intel Xeon 6975P-C).", "pydefect, finite-size charge corrections, 8 runs: 2 s each on 4 vCPUs, summing to 16 s.", "Its runs, timed or not, include those on the perfect crystal, and the semilocal search for the defect's structures."]}}